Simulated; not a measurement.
{"formula": "Ba2PtIrN2", "space_group": "Pmmm", "property": "orbital make-up of the electronic states", "method": {"name": "r²SCAN, with Löwdin's projections of the states", "program": "our DFT code", "known_error": "In our tests on 61 crystals, our DFT code and VASP agreed within 0.05 eV on a centre and 1 point on a share nine times in ten, but another choice of orbitals often changes a share by 10 to 60% of itself, and typically moves a centre by 0.1 eV, or by 0.3 for an early metal's d and 0.7 for a metal's p."}, "notes": ["Our DFT code projects the states on free atoms' orbitals, made orthogonal by Löwdin's method, and our own script averages over energy, so counts and shares are approximate.", "A shell's centre is the mean energy of the middle 80% of its filled states, over all its element's atoms, and its marks are the means around their 10% and 90% points. Its count includes its share of the bonds, so a formally empty shell has one too.", "What a shell has below the lowest energy that is counted, as in the 2s bands of N, O and F, is left out, so its count can be short.", "Energies are from the Fermi level, and states are counted down to −12 eV, or −17 for Ba 5p. A shell may have gaps between its marks, so its centre is a mean and needn't be a level. Weight in a distant band can pull a mark far out, and the centre too.", "Densities of states are of both spins, and are converged to about 5%, except beside narrow peaks and in dips. Those at the Fermi level are averaged over about 0.1 eV, so beside a steep edge they take in its tail.", "The rest of the states lies in shells that aren't named, such as most elements' outer s, or in no orbital, as between the atoms. Most metals' empty p shells aren't projected on, so their neighbours' counts and shares take in part of that weight.", "The empty d shell of Ba is projected on for the shares, and not for the counts.", "The d shell of Ba is wide enough to take in part of the neighbours' states, so its weight at the Fermi level can be too high.", "These states are calculated without spin–orbit coupling, which would split Ba 5p, Ir 5d and Pt 5d."], "caution": "The crystal's structure or ground state is in some doubt; see the notes after the results.", "values": {"filled_shells": {"Ba 5p": {"electrons_per_atom": 5.9, "centre_eV": -13.24, "lower_mark_eV": -14.0, "upper_mark_eV": -12.2}, "Pt 5d": {"electrons_per_atom": 8.5, "centre_eV": -3.63, "lower_mark_eV": -5.9, "upper_mark_eV": -1.9}, "Ir 5d": {"electrons_per_atom": 7.7, "centre_eV": -2.48, "lower_mark_eV": -5.5, "upper_mark_eV": -1.1}, "N 2p": {"electrons_per_atom": 4.2, "centre_eV": -4.43, "lower_mark_eV": -7.2, "upper_mark_eV": -1.4}}, "states_at_the_fermi_level_per_eV_per_atom": 0.29, "mean_states_per_eV_per_atom_in_ranges_from_the_fermi_level": {"−1.5 to 0 eV": 0.36, "−0.3 to 0 eV": 0.3, "0 to 0.3 eV": 0.28, "0 to 1.5 eV": 0.32}, "shares_at_the_fermi_level_percent": {"N 2p": 30, "Ir 5d": 23, "Ba 5d": 21, "Pt 5d": 19, "the rest": 7}, "states_at_the_fermi_level_per_eV_per_atom_of_its_element": {"Ba 5d": 0.18, "Pt 5d": 0.33, "Ir 5d": 0.4, "N 2p": 0.25}}, "structure": {"cell": {"a": 3.786, "b": 3.844, "c": 8.588}, "sites": [["Ba", "2q", 0, 0, 0.2539], ["Pt", "1f", 0.5, 0.5, 0], ["Ir", "1h", 0.5, 0.5, 0.5], ["N", "1b", 0.5, 0, 0], ["N", "1g", 0, 0.5, 0.5]], "relaxed_in": "r²SCAN", "starting_structure": "a calculated one from the Open Quantum Materials Database"}, "ground_state": {"method": "r²SCAN", "program": "our DFT code", "energy_above_hull_meV_per_atom": 57, "magnetic_order": "none"}, "notes_on_the_results": {"notes": ["Within 1.5 eV of the Fermi level the density of states, per eV and atom and averaged over about 0.1 eV, is highest (0.46) at the lower end of that range. Within 1.5 eV of the Fermi level it is lowest (0.28) at +1.20 eV.", "The remaining notes are on the crystal's structure and ground state.", "The crystal lies 57 meV per atom above another structure of this formula, one from our own calculations in space group I4/mmm."]}, "run_times": {"this_property": ["Our DFT code, r²SCAN single point with density of states, 2 runs (6 atoms, 324 k-points, 2,312-point k-mesh for the density of states): 16 to 17 s each on 16 vCPUs (AMD EPYC).", "Of these, the runs added for the analysis of the shells (methods run: r²SCAN) used 4.3 vCPU-minutes.", "Of these, the runs added for the analysis of the Fermi level (methods run: r²SCAN) used 4.5 vCPU-minutes.", "A calculation may also rest on runs that weren't added for it."]}}